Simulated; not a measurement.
{"formula": "Y2Ru2O7", "space_group": "Fd-3m", "property": "band gap and magnetic moments under pressure", "method": {"name": "r²SCAN, from cells of slightly less and more volume with the shape and atoms relaxed, at 0 K", "program": "dft", "known_error": "In our tests of r²SCAN on nine mostly stiff crystals without moments, the gap's dE/d ln V was on average 1.0 eV from the measured one and its dE/dP 7 meV per GPa, though a soft crystal's error per GPa can be many times that, and those tests say nothing of a magnet's slopes."}, "notes": ["The remaining notes are on the crystal's structure and ground state.", "r²SCAN can choose the wrong magnetic order, or give one to a crystal that really has none."], "caution": "Some of these results are doubtful; see the notes after them.", "values": {"gap_slope_with_pressure_meV_per_GPa": -3.5, "gap_slope_with_log_volume_eV": 0.73, "least_direct_gap_slope_with_log_volume_eV": 0.73, "log_moment_slope_with_log_volume": 0.38, "hydrostatic_bulk_modulus_GPa": 208}, "structure": {"origin_choice": 2, "cell": {"a": 10.149}, "sites": [["Y", "16c", 0, 0, 0], ["Ru", "16d", 0.5, 0.5, 0.5], ["O", "8a", 0.125, 0.125, 0.125], ["O", "48f", 0.4138, 0.125, 0.125]], "relaxed_in": "r²SCAN", "starting_structure": "a calculated one from the Materials Project"}, "ground_state": {"method": "r²SCAN", "program": "dft", "energy_above_hull_meV_per_atom": 0, "band_gap_eV": 0.13, "magnetic_order": "antiferromagnetic", "kind_of_order_is_decided_in_this_method": false}, "notes_on_the_results": {"notes": ["With 1% less and more volume (steps of 0.01 in ln V), and the shape and atoms relaxed, in the same magnetic order, the pressure changes by +2.13 and −2.04 GPa, which is a bulk modulus of 208 GPa.", "The r²SCAN gap changes by −8 meV when squeezed and by +7 meV when stretched, so dE/d ln V is 0.73 eV and dE/dP is −3.5 meV per GPa.", "The least direct gap changes by −8 meV when squeezed and by +7 meV when stretched, so its dE/d ln V is 0.73 eV and its dE/dP is −3.5 meV per GPa.", "The integral of the spin density's size, which is 0.32 μB per atom, changes by −0.39% when squeezed and by +0.38% when stretched, so d ln m/d ln V is 0.38.", "A slope of under 1 eV in the volume is within the method's error, so even its sign is unsure.", "The remaining notes are on the crystal's structure and ground state.", "The magnetic order is undecided, since the states that were compared may fill their orbitals differently.", "In its magnetic order, a distortion shifts atoms by up to 0.02 Å, which is averaged out in the structure that is given.", "Without a U, the gap in r²SCAN of a compound with moments on an open d shell can be several times too narrow.", "The ground state leaves out spin–orbit coupling, which is strong on Ru, and can change or remove the moments, and with them the order and any gap."]}, "run_times": {"this_property": ["r²SCAN relaxation in a fixed cell, 5 runs (44 atoms, 72 k-points, spin-polarised): from 66 s (1 step) to 3.0 min (5 steps) on 16 vCPUs (AMD EPYC), summing to 9.4 min.", "r²SCAN single point with band energies, 3 runs (44 atoms, 72 k-points, bands at 48 k-points, spin-polarised): 1.8 to 4.7 min each on 16 vCPUs (AMD EPYC), summing to 8.5 min.", "Together these used 4.8 vCPU-hours."]}}